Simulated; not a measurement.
{"material": "amorphous In₄₇Zn₂₇Sn₂₆ oxide", "family": "amorphous oxide semiconductors", "design": {"base": "In", "second": "Sn", "second_percent": 26, "third": "Zn", "third_percent": 27, "fourth": null, "fourth_percent": 0}, "nominal_atomic_percent": {"In": 18.84, "O": 59.92, "Sn": 10.42, "Zn": 10.82}, "method": "One cell of this glass, which learned potentials quenched from the melt and DFT then relaxed. One cell's values scatter about the glass's. Springs kept the hot anions from pairing. So fast a quench leaves more disorder than a real glass has, and the composition may really crystallise or unmix. VASP then calculated the cells in r²SCAN+rVV10 at one k-point, without spin. A cell counts as relaxed if no force is over 0.15 eV/Å. A learned potential proposes how the ions follow a strain or a field, and directions in which it slides are pinned. That can leave one cell's modulus a fifth too high. The moduli are Voigt's averages, an upper bound. Neighbours are counted within 1.32 times the cation's usual distance to its three nearest anions, and their means are over the cations. The mean bond length averages each kind of bond's median. The formation energy is from the elements' crystals and molecules, whose runs had their own cutoff and k-meshes, with no correction. The electrons' responses are plain r²SCAN's. The spectrum is of independent electrons on a finer mesh, with the empty bands raised by HSE06's shift. Tauc's line is fitted where α is 30,000 to 200,000 per cm, and no gap is given where it ends well below the cells' lowest transitions. The index is at 633 nm, from ε∞ in a finite field, with that spectrum's dispersion.", "check_against_measurements": {"summary": "Against measurements on dense films and bulk glasses of oxides and oxynitrides, this method's mean error, and its root-mean-square error in a change, were: density 1% low and 5% (45 cases); Young's modulus 18% low and 21% (29 cases); index 1% high and 3% (34 cases); dielectric constant κ 3% low and 37% (76 cases); Tauc gap 13% low and 23% (31 cases, and 1 with no value). Over amorphous materials of all sorts, they were 1% high and 2% for 50 bond lengths, and 1% high and 13% for 53 coordination numbers. No formation energy or thermal conductivity was compared.", "properties": {"density": {"bar": "met", "least_change_taken_as_resolved": "12%"}, "Young's modulus": {"bar": "missed, with an error in a change of 21% (23% among films), against a bar of 11% and 64% for predicting no change", "least_change_taken_as_resolved": "26%"}, "refractive index": {"bar": "missed, with an error in a change of 4.1% among films, against a bar of 3.5% and 19% for predicting no change", "least_change_taken_as_resolved": "7%"}, "dielectric constant κ": {"bar": "missed, with an error in a change of 37% (45% among films), against a bar of 15% and 90% for predicting no change", "least_change_taken_as_resolved": "57%"}, "mean bond length": {"bar": "missed, with an error in a change of 2.7% among films, against a bar of 2% and 22% for predicting no change", "least_change_taken_as_resolved": "4%"}, "mean coordination number": {"bar": "missed, with an error in a change of 13% (15% among films), against a bar of 10% and 69% for predicting no change", "least_change_taken_as_resolved": "17%"}}}, "atoms_in_the_cell": {"In": 18, "O": 57, "Sn": 10, "Zn": 10}, "density_g_per_cm3": 6.404, "youngs_modulus_gpa": 115.798, "mean_coordination": 5.289, "mean_bond_length_angstrom": 2.092, "formation_energy_ev_per_atom": -1.726, "bulk_modulus_gpa": 117.639, "shear_modulus_gpa": 43.339, "failures": [], "structure_from_the_learned_potential": {"cubic_cell_side_angstrom": 10.791, "positions_angstrom": {"In": [[7.532, 2.437, 5.359], [2.508, 10.675, 2.582], [10.661, 10.293, 4.951], [6.357, 7.488, 5.562], [5.271, 2.265, 2.509], [8.252, 8.318, 3.042], [7.379, 3.26, 10.751], [4.6, 10.425, 10.593], [2.398, 1.906, 9.719], [5.508, 10.591, 4.969], [3.084, 10.314, 7.305], [9.224, 5.404, 5.501], [9.84, 3.301, 8.092], [6.568, 5.028, 7.56], [2.03, 4.404, 7.419], [7.627, 0.011, 8.353], [5.042, 2.134, 7.556], [3.868, 7.223, 7.86]], "O": [[7.75, 6.681, 7.013], [6.369, 1.403, 4.011], [0.174, 4.067, 6.426], [1.339, 9.072, 1.682], [0.485, 3.314, 3.183], [9.68, 6.984, 1.831], [1.467, 0.538, 4.306], [8.77, 3.653, 3.978], [10.511, 4.533, 0.863], [5.366, 3.028, 0.587], [4.664, 6.771, 3.387], [6.601, 9.623, 10.06], [3.506, 3.317, 8.517], [10.27, 6.852, 6.671], [3.947, 0.94, 6.055], [3.259, 1.92, 2.9], [7.621, 6.386, 4.115], [2.577, 3.543, 0.393], [2.957, 5.736, 9.598], [2.334, 6.346, 6.871], [9.069, 9.334, 7.948], [1.858, 6.346, 1.481], [7.603, 1.293, 9.968], [2.673, 0.306, 0.375], [2.81, 3.77, 5.419], [10.619, 6.511, 9.654], [0.871, 9.546, 6.677], [6.842, 7.571, 1.659], [5.105, 6.039, 6.305], [0.22, 9.686, 10.006], [4.483, 8.798, 6.26], [9.499, 1.206, 7.941], [4.12, 9.867, 3.556], [8.295, 3.91, 6.747], [4.276, 0.703, 8.868], [8.055, 7.227, 9.915], [7.036, 9.147, 4.626], [6.644, 0.817, 6.781], [5.778, 3.468, 6.188], [2.964, 8.886, 8.803], [5.542, 6.644, 8.927], [8.158, 1.989, 1.668], [5.992, 3.768, 9.065], [0.874, 3.667, 9.133], [9.235, 0.984, 4.642], [0.257, 1.158, 1.737], [1.589, 0.917, 8.106], [5.519, 4.165, 3.396], [0.017, 5.843, 4.052], [7.796, 4.904, 1.383], [5.135, 5.824, 0.733], [5.629, 0.371, 1.455], [4.264, 8.424, 0.41], [1.891, 7.902, 4.312], [10.113, 8.64, 3.907], [8.799, 9.862, 1.656], [8.665, 4.396, 9.533]], "Sn": [[6.082, 7.621, 10.58], [10.79, 10.508, 8.248], [1.302, 5.162, 10.6], [6.302, 5.775, 2.56], [9.708, 2.027, 3.009], [9.137, 5.882, 0.166], [9.243, 7.357, 8.254], [7.476, 0.226, 0.856], [4.396, 4.39, 10.216], [0.652, 7.442, 2.811]], "Zn": [[9.793, 4.83, 2.681], [2.045, 9.075, 10.512], [1.115, 4.327, 4.682], [1.107, 7.542, 6.023], [3.689, 6.984, 1.666], [2.742, 1.892, 4.848], [10.597, 10.22, 1.025], [1.734, 2.649, 1.918], [3.757, 8.184, 4.392], [4.565, 4.599, 5.042]]}}, "structure_relaxed_by_dft": {"cubic_cell_side_angstrom": 10.771, "positions_angstrom": {"In": [[7.516, 2.425, 5.358], [2.508, 10.657, 2.578], [10.638, 10.274, 4.956], [6.338, 7.468, 5.545], [5.262, 2.26, 2.512], [8.233, 8.312, 3.037], [7.381, 3.262, 10.729], [4.579, 10.407, 10.577], [2.389, 1.903, 9.708], [5.496, 10.573, 4.966], [3.073, 10.291, 7.282], [9.201, 5.372, 5.479], [9.819, 3.288, 8.079], [6.558, 5.021, 7.552], [2.021, 4.375, 7.395], [7.61, 0.01, 8.336], [5.034, 2.128, 7.546], [3.856, 7.201, 7.856]], "O": [[7.723, 6.683, 7.002], [6.371, 1.388, 3.996], [0.17, 4.021, 6.404], [1.344, 9.048, 1.678], [0.486, 3.306, 3.177], [9.659, 6.994, 1.815], [1.469, 0.521, 4.304], [8.733, 3.654, 3.97], [10.488, 4.528, 0.849], [5.366, 3.023, 0.596], [4.665, 6.752, 3.389], [6.58, 9.609, 10.027], [3.501, 3.31, 8.504], [10.245, 6.811, 6.653], [3.939, 0.946, 6.045], [3.255, 1.917, 2.903], [7.609, 6.375, 4.103], [2.583, 3.554, 0.399], [2.972, 5.741, 9.59], [2.313, 6.326, 6.884], [9.056, 9.315, 7.922], [1.852, 6.336, 1.473], [7.6, 1.3, 9.946], [2.659, 0.318, 0.383], [2.805, 3.771, 5.411], [10.621, 6.518, 9.629], [0.884, 9.519, 6.668], [6.828, 7.567, 1.655], [5.083, 6.028, 6.3], [0.215, 9.645, 9.983], [4.481, 8.792, 6.258], [9.476, 1.199, 7.938], [4.126, 9.846, 3.542], [8.275, 3.902, 6.745], [4.263, 0.696, 8.85], [8.04, 7.223, 9.893], [7.025, 9.134, 4.618], [6.634, 0.812, 6.759], [5.77, 3.459, 6.179], [2.949, 8.864, 8.785], [5.54, 6.633, 8.909], [8.147, 1.995, 1.667], [5.983, 3.757, 9.052], [0.869, 3.657, 9.126], [9.223, 0.993, 4.653], [0.252, 1.161, 1.724], [1.582, 0.918, 8.093], [5.527, 4.15, 3.398], [0.013, 5.837, 4.036], [7.789, 4.904, 1.374], [5.129, 5.815, 0.736], [5.615, 0.367, 1.456], [4.247, 8.406, 0.404], [1.893, 7.87, 4.303], [10.098, 8.643, 3.884], [8.779, 9.85, 1.646], [8.648, 4.416, 9.496]], "Sn": [[6.07, 7.615, 10.559], [0.001, 10.484, 8.235], [1.303, 5.164, 10.572], [6.295, 5.76, 2.554], [9.692, 2.026, 3.009], [9.128, 5.891, 0.161], [9.225, 7.342, 8.229], [7.459, 0.24, 0.855], [4.391, 4.377, 10.209], [0.647, 7.428, 2.804]], "Zn": [[9.756, 4.829, 2.667], [2.042, 9.01, 10.503], [1.116, 4.331, 4.662], [1.104, 7.517, 6.014], [3.677, 6.975, 1.672], [2.727, 1.895, 4.843], [10.584, 10.198, 1.015], [1.739, 2.646, 1.911], [3.754, 8.167, 4.39], [4.559, 4.589, 5.033]]}}, "run_times": ["melt and quench on the learned potential PET-MAD-S 1.6 (with VASP's single points, to correct its pressure), 6 runs (95 to 97 atoms): 2,694 to 4,881 s each on 16 vCPUs (AMD EPYC).", "r²SCAN+rVV10 relaxation in VASP, 6 runs (95 to 97 atoms): 707 to 3,230 s each on 16 vCPUs (AMD EPYC, Intel Xeon).", "r²SCAN response to a field in VASP, 4 runs (95 to 97 atoms): 2,243 to 3,729 s each on 16 vCPUs (AMD EPYC, Intel Xeon).", "r²SCAN+rVV10 force constants in VASP, 4 runs (95 to 97 atoms): 1,791 to 2,723 s each on 16 vCPUs (AMD EPYC, Intel Xeon).", "r²SCAN+rVV10 elastic constants in VASP, 6 runs (95 to 97 atoms): 3,283 to 4,582 s each on 16 vCPUs (AMD EPYC, Intel Xeon).", "HSE06 levels in VASP, 4 runs (95 to 97 atoms): 188 to 352 s each on 16 vCPUs (AMD EPYC, Intel Xeon).", "r²SCAN optical spectrum in VASP, 4 runs (95 to 97 atoms): 1,719 to 2,540 s each on 16 vCPUs (AMD EPYC, Intel Xeon)."]}